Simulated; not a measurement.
{"formula": "Y3Ru4Ga4", "space_group": "Immm", "property": "relaxed structure and formation energy", "method": {"name": "r²SCAN", "program": "dft", "known_error": "On alloys and other crystals with few anions or none in our tests, it missed measured formation enthalpies by 0.05 eV per atom and volumes by 1.5% on average. Its competing phases and elements may have used any of our builds. Put on one zero, their energies agreed within 0.13 meV per atom in nine of ten, but about one magnetic run in fifty ended in another state."}, "notes": ["A learned potential took the relaxation's first steps, and DFT finished it. No distortion of lower symmetry was looked for, except any that an order of spins or orbitals brings, so the crystal may be unstable against one.", "The hull is built from a list of measured and predicted phases of these elements, in the same method. Most of those were relaxed by a learned potential and then loosely by DFT, which in a few left the potential's cell as it was.", "In our tests the cohesive energies of 22 transition metals missed by 0.4 eV per atom on average, and a compound carries its elements' errors in proportion.", "The states at the Fermi level are averaged over about 0.1 eV.", "A label such as Y1 counts that element's sites, in the structure's order.", "The formation energy is relative to hcp Y (ferromagnetic in r²SCAN, unlike the real metal; the moments lower that metal by about 40 meV per Y atom), hcp Ru and α-Ga.", "Our list of phases has no other structure of this formula, so none was compared.", "The calculation leaves out spin–orbit coupling, which is strong on Ru, and can change or remove the moments, and with them the order and any gap.", "r²SCAN can give a metal moments that are too large, or that the real one lacks, and can choose the wrong order."], "caution": "Some of these results are doubtful; see the notes after them.", "values": {"formation_energy_eV_per_atom": -0.482, "energy_above_hull_meV_per_atom": 85, "cohesive_energy_eV_per_atom": 4.93, "band_gap_eV": 0.0, "states_at_fermi_level_per_eV_per_atom": 0.57, "unenhanced_sommerfeld_coefficient_mJ_per_K2_per_mol_of_atoms": 1.35, "density_g_per_cm3": 7.76, "volume_Å3_per_atom": 18.49, "magnetic_order": "ferromagnetic", "kind_of_order_is_decided_in_this_method": false, "net_moment_μB_per_formula_unit": 1.65, "dimensions_of_bonding": 3, "is_polar": false, "nearest_neighbours_Å": {"Ru–Ga": 2.46, "Y–Ga": 3.03, "Y–Ru": 3.09}, "neighbours": {"Y1": "4 Ru at 3.09 Å, 8 Ga at 3.09 Å and 2 Y at 3.55 Å", "Y2": "6 Ga (4 at 3.03 and 2 at 3.08 Å), 6 Ru (4 at 3.09 and 2 at 3.19 Å) and 2 Y at 3.55 Å", "Ru1": "4 Ga (2 at 2.50 and 2 at 2.60 Å), 4 Ru at 2.81 Å and 2 Y at 3.19 Å", "Ru2": "3 Ga (2 at 2.46 and 1 at 2.52 Å) and 6 Y at 3.09 Å", "Ga1": "2 Ru at 2.46 Å, 1 Ga at 2.66 Å and 6 Y (2 at 3.08 and 4 at 3.09 Å)", "Ga2": "5 Ru (2 at 2.50, 1 at 2.52 and 2 at 2.60 Å) and 4 Y at 3.03 Å"}, "lowest_mixture_of_other_formulas": [{"formula": "YRuGa", "space_group": "Pnma", "share_of_atoms": 0.74, "formation_energy_eV_per_atom": -0.606, "structure_is_from": "OQMD"}, {"formula": "Y2Ru5Ga9", "space_group": "I4/mmm", "share_of_atoms": 0.208, "formation_energy_eV_per_atom": -0.569, "structure_is_by_analogy": true}, {"formula": "Ru", "share_of_atoms": 0.052}], "energy_above_that_mixture_meV_per_atom": 85}, "structure": {"cell": {"a": 3.548, "b": 4.306, "c": 26.622}, "sites": [["Y", "2a", 0, 0, 0], ["Y", "4j", 0.5, 0, 0.3551], ["Ru", "4i", 0, 0, 0.2555], ["Ru", "4j", 0.5, 0, 0.095], ["Ga", "4i", 0, 0, 0.45], ["Ga", "4j", 0.5, 0, 0.1896]], "relaxed_in": "r²SCAN", "before_relaxation": {"source": "a calculated one from the Alexandria database", "space_group": "C2/m", "cell": {"a": 26.791, "b": 4.35, "c": 3.59, "beta": 96.32}, "sites": [["Y", "2a", 0, 0, 0], ["Y", "4i", 0.3549, 0, 0.8841], ["Ru", "4i", 0.0947, 0, 0.5746], ["Ru", "4i", 0.2562, 0, 0.1953], ["Ga", "4i", 0.1899, 0, 0.6398], ["Ga", "4i", 0.4498, 0, 0.46]]}}, "notes_on_the_results": {"notes": ["The crystal's relaxation began in space group C2/m with 11 atoms in the primitive cell, and ended within 0.03 Å of the higher symmetry of space group Immm.", "The magnetic order is undecided, since the lowest states are too close to rank with confidence."]}, "run_times": {"relaxation_and_ground_state": ["The learned potential PET-MAD, first guess at the structure, which DFT may not use (11 atoms): 12 s on 4 vCPUs (AMD EPYC).", "r²SCAN single point, 2 runs (11 atoms): 21 s (49 k-points, spin-polarised) and 34 s (160 k-points, light settings) on 4 vCPUs (Intel Xeon).", "r²SCAN single point, 14 runs (spin-polarised, light settings): from 5 s (11 atoms, 200 k-points) to 2.1 min (44 atoms, 48 k-points) on 16 vCPUs, summing to 7.5 min.", "r²SCAN relaxation, 7 runs: from 28 s (11 atoms, 448 k-points, spin-polarised, 4 steps) to 2.9 min (22 atoms, 224 k-points, spin-polarised, 4 steps) on 16 vCPUs (Intel Xeon), summing to 7.7 min.", "r²SCAN single point (22 atoms, 84 k-points, spin-polarised, light settings): 2.2 min on 16 vCPUs (Intel Xeon).", "r²SCAN single point with band energies (11 atoms, 448 k-points, bands at 306 k-points, spin-polarised): 90 s on 16 vCPUs (Intel Xeon).", "Together these used 5.1 vCPU-hours."]}}